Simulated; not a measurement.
{"formula": "FrTlTe2", "space_group": "I4/mcm", "property": "relaxed structure and formation energy", "method": {"name": "r²SCAN+rVV10", "program": "dft", "known_error": "On compounds with a large volume per atom in our tests, it missed measured formation enthalpies by 0.06 eV per atom and volumes by 1.7% on average."}, "notes": ["The values with spin–orbit coupling rest on a further run, with no atom moved. All the others leave it out.", "The hull is built from a list of measured and predicted phases of these elements, in the same method. Most of those were relaxed by a learned potential and then loosely by DFT, which in a few left the potential's cell as it was.", "Our list of phases has no other structure of this formula, so none was compared.", "Nearly all the compounds of Fr from which the hull is built are copies of like elements' compounds, so a missing competing phase is likelier than usual.", "Francium has no stable isotope, so this crystal is radioactive.", "With spin–orbit coupling a gap in r²SCAN+rVV10 is usually too narrow, so it needn't be nearer the real one than the gap without."], "caution": "Some of these results are doubtful; see the notes after them.", "structure": {"cell": {"a": 9.221, "c": 7.72}, "sites": [["Fr", "4a", 0, 0, 0.25], ["Tl", "4b", 0, 0.5, 0.25], ["Te", "8h", 0.1661, 0.6661, 0]], "relaxed_in": "r²SCAN+rVV10", "before_relaxation": {"source": "a guess, made by putting other elements into a structure that a learned potential had relaxed, and scaling its cell", "space_group": "I4/mcm", "cell": {"a": 9.618, "c": 7.499}, "sites": [["Fr", "4a", 0, 0, 0.25], ["Tl", "4b", 0, 0.5, 0.25], ["Te", "8h", 0.1506, 0.6506, 0]]}}, "values": {"formation_energy_eV_per_atom": -0.654, "energy_above_hull_meV_per_atom": 19, "band_gap_eV": 0.49, "gap_is_direct": false, "least_direct_gap_eV": 1.06, "density_g_per_cm3": 6.91, "volume_Å3_per_atom": 41.03, "magnetic_order": "none", "formation_energy_with_spin_orbit_eV_per_atom": -0.656, "band_gap_with_spin_orbit_eV": 0.2, "least_direct_gap_with_spin_orbit_eV": 1.07, "dimensions_of_bonding": 3, "is_polar": false, "nearest_neighbours_Å": {"Tl–Te": 2.9, "Fr–Fr": 3.86}, "neighbours": {"Fr": "2 Fr at 3.86 Å and 8 Te at 3.94 Å [FrTe₈ square antiprism]", "Tl": "4 Te at 2.90 Å [TlTe₄ tetrahedron, angles 97 to 116°]", "Te": "2 Tl at 2.90 Å (83° apart) and 4 Fr at 3.94 Å"}, "shortest_distances_of_other_pairs_Å": {"Tl–Tl": 3.86}, "lowest_mixture_of_other_formulas": [{"formula": "Fr2Te3", "space_group": "Cmc2_1", "share_of_atoms": 0.5, "formation_energy_eV_per_atom": -0.869, "structure_is_by_analogy": true}, {"formula": "Tl5Te3", "space_group": "I4/mcm", "share_of_atoms": 0.4, "formation_energy_eV_per_atom": -0.338, "structure_is_from": "the Materials Project"}, {"formula": "Fr2Te2", "space_group": "Pbam", "share_of_atoms": 0.1, "formation_energy_eV_per_atom": -1.03, "structure_is_by_analogy": true}], "energy_above_that_mixture_meV_per_atom": 19}, "notes_on_the_results": {"notes": ["DFT reaches this structure both by itself and after a learned potential has taken the relaxation's first steps. No distortion of lower symmetry was looked for, except any that an order of spins or orbitals brings, so the crystal may be unstable against one.", "With a gap as narrow as this crystal's, r²SCAN+rVV10 can put the wrong valley lowest, as it does in Ge.", "Through its 4 Te, Tl shares edges with 2 Tl. That count leaves out Fr.", "The formation energy is relative to bcc Fr (a calculated form, as the solid has never been made), hcp Tl and trigonal Te.", "No moments survive from a start with parallel spins.", "The band gap is indirect, from Γ to the zone-boundary point k = (1, 0, 0). The least direct gap lies at the zone-boundary point k = (1, 0, 0). Here k is in the reciprocal axes of the conventional cell.", "In r²SCAN+rVV10, a gap as narrow as this crystal's is often half the real one, or less."]}, "run_times": {"relaxation_and_ground_state": ["The learned potential PET-MAD, first guess at the structure, which DFT may not use (8 atoms): 10 s on 4 vCPUs (Intel Xeon).", "r²SCAN+rVV10 single point, 3 runs (8 atoms): from 25 s (32 k-points) to 62 s (3×3×3 k-mesh, spin-polarised) on 4 vCPUs (Intel Xeon), summing to 2.5 min.", "r²SCAN+rVV10 relaxation, 3 runs (8 atoms): from 56 s (3×3×3 k-mesh, 2 steps) to 3.0 min (4×4×4 k-mesh, 6 steps) on 4 vCPUs (Intel Xeon), summing to 5.9 min.", "r²SCAN+rVV10 relaxation (8 atoms, 5×5×5 k-mesh, 2 steps): 28 s on 16 vCPUs (Intel Xeon).", "r²SCAN+rVV10 single point with band energies (8 atoms, 4×4×4 k-mesh, bands at 61 k-points): 6 s on 16 vCPUs (AMD EPYC).", "r²SCAN+rVV10 single point with band energies (8 atoms, 4×4×4 k-mesh, bands at 15 k-points): 54 s on 4 vCPUs (Intel Xeon).", "r²SCAN+rVV10+SOC single point with band energies, 2 runs (8 atoms, 32 k-points): 94 s (bands at 9 k-points) and 3.1 min (with a search for the band edges over many further k-points) on 16 vCPUs (Intel Xeon).", "Together these used 2.0 vCPU-hours."]}}